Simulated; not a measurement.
{"series": "The Cu–S system: Hall coefficients", "what_changes": "the structure, and the share of S where the formulas differ", "about": "These values are gathered from the members' own records, and the series may have further members that aren't given here. A pair of members is compared in the methods that have both. The methods disagree on it if two put it in opposite orders, each by more than any stated margin, and it's otherwise too close to tell if one is within that margin. Signs are counted likewise. A percentage is null where the mean size is within the margin. Agreement between methods doesn't show that they're right.", "quantities": [{"quantity": "the mean weak-field Hall coefficient at 295 K, for equal mean free paths, in 1e-10 m³/C", "methods_and_checks": ["Plane-wave PAW DFT, on perfect crystals at zero pressure, some of which may really be disordered, or stable only at another pressure or temperature. The main method is r²SCAN. Every method takes the main one's 0 K lattice. The transport is semiclassical, and the scattering isn't calculated: all states are assumed to have equal paths. The mean is a third of the Hall tensor's trace, and is negative for electrons. Our Hall coefficients missed their lab check, which was fixed beforehand for equal paths. In 15 nonmagnetic compounds at room temperature, two of them silicides and none an aluminide, the main method's differed from the measured ones by a median 59%, with one sign wrong, and 5 of 14 elements' signs were wrong too. For equal times the compounds' differed by 57%, with no sign wrong. With the phonons' own scattering they differed by 39%, with no sign wrong, in the 14 that gave a value. Most of the measurements are of films or were read off figures, and three doubtful ones were left out. Other studies of three of our worst misses, which we looked for only afterwards, differ from those used by up to tenfold and lie nearer to ours, so these figures may overstate our errors up to twofold."], "members": [{"member": "Cu9S5 (R-3m)", "note": "In HSE06 the program warned of a possible lower state, with a gap or unpaired spins, though true metals can get that warning too. None was searched for. In r²SCAN its ρλ differs 2.8-fold between directions, so a polycrystal's Hall coefficient can lie far from this mean.", "r²SCAN": 12.0, "PBEsol": 11.2, "LAK": 12.4, "HSE06": 12.1}, {"member": "CuS (Cmcm)", "note": "In HSE06 the program warned of a possible lower state, with a gap or unpaired spins, though true metals can get that warning too. None was searched for. In r²SCAN its ρλ differs 8.2-fold between directions, so a polycrystal's Hall coefficient can lie far from this mean.", "r²SCAN": 4.75, "PBEsol": 4.75, "LAK": 4.75, "HSE06": 4.76}, {"member": "CuS (P6_3/mmc)", "note": "In HSE06 the program warned of a possible lower state, with a gap or unpaired spins, though true metals can get that warning too. None was searched for. In r²SCAN its ρλ differs 7.7-fold between directions, so a polycrystal's Hall coefficient can lie far from this mean.", "r²SCAN": 4.78, "PBEsol": 4.8, "LAK": 4.79, "HSE06": 4.79}, {"member": "CuS2 (Pa-3)", "note": "In HSE06 the program warned of a possible lower state, with a gap or unpaired spins, though true metals can get that warning too. None was searched for.", "r²SCAN": 1.95, "PBEsol": 1.95, "LAK": 1.96, "HSE06": 1.95}, {"member": "CuS2 (Pnnm)", "note": "In HSE06 the program warned of a possible lower state, with a gap or unpaired spins, though true metals can get that warning too. None was searched for.", "r²SCAN": 1.69, "PBEsol": 1.7, "LAK": 1.68, "HSE06": 1.74}], "agreement": {"margin": 0.05, "all methods": {"on_each_member's_sign": {"agree": 5, "disagree": 0}, "on_each_pair's_order": {"agree": 9, "disagree": 0, "too_close_to_tell": 1}}, "PBEsol against r²SCAN": {"on_each_member's_sign": {"agree": 5, "disagree": 0}, "on_each_pair's_order": {"agree": 9, "disagree": 0, "too_close_to_tell": 1}, "mean_difference": -0.154, "mean_absolute_difference_as_percent_of_the_mean_size": 3.3, "mean_absolute_difference_in_changes_between_members_as_percent_of_their_mean_size": 7.0}, "LAK against r²SCAN": {"on_each_member's_sign": {"agree": 5, "disagree": 0}, "on_each_pair's_order": {"agree": 9, "disagree": 0, "too_close_to_tell": 1}, "mean_difference": 0.082, "mean_absolute_difference_as_percent_of_the_mean_size": 1.7, "mean_absolute_difference_in_changes_between_members_as_percent_of_their_mean_size": 3.5}, "HSE06 against r²SCAN": {"on_each_member's_sign": {"agree": 5, "disagree": 0}, "on_each_pair's_order": {"agree": 9, "disagree": 0, "too_close_to_tell": 1}, "mean_difference": 0.034, "mean_absolute_difference_as_percent_of_the_mean_size": 0.7, "mean_absolute_difference_in_changes_between_members_as_percent_of_their_mean_size": 1.0}}}, {"quantity": "the mean weak-field Hall coefficient at 295 K, for equal relaxation times, in 1e-10 m³/C", "methods_and_checks": ["Plane-wave PAW DFT, on perfect crystals at zero pressure, some of which may really be disordered, or stable only at another pressure or temperature. The main method is r²SCAN. Every method takes the main one's 0 K lattice. The transport is semiclassical, and the scattering isn't calculated: all states are assumed to have equal times. The mean is a third of the Hall tensor's trace, and is negative for electrons. Our Hall coefficients missed their lab check, which was fixed beforehand for equal paths. In 15 nonmagnetic compounds at room temperature, two of them silicides and none an aluminide, the main method's differed from the measured ones by a median 59%, with one sign wrong, and 5 of 14 elements' signs were wrong too. For equal times the compounds' differed by 57%, with no sign wrong. With the phonons' own scattering they differed by 39%, with no sign wrong, in the 14 that gave a value. Most of the measurements are of films or were read off figures, and three doubtful ones were left out. Other studies of three of our worst misses, which we looked for only afterwards, differ from those used by up to tenfold and lie nearer to ours, so these figures may overstate our errors up to twofold."], "members": [{"member": "Cu9S5 (R-3m)", "note": "In HSE06 the program warned of a possible lower state, with a gap or unpaired spins, though true metals can get that warning too. None was searched for. In r²SCAN its ρλ differs 2.8-fold between directions, so a polycrystal's Hall coefficient can lie far from this mean.", "r²SCAN": 9.31, "PBEsol": 7.14, "LAK": 9.56, "HSE06": 9.38}, {"member": "CuS (Cmcm)", "note": "In HSE06 the program warned of a possible lower state, with a gap or unpaired spins, though true metals can get that warning too. None was searched for. In r²SCAN its ρλ differs 8.2-fold between directions, so a polycrystal's Hall coefficient can lie far from this mean.", "r²SCAN": 4.6, "PBEsol": 4.38, "LAK": 4.82, "HSE06": 4.85}, {"member": "CuS (P6_3/mmc)", "note": "In HSE06 the program warned of a possible lower state, with a gap or unpaired spins, though true metals can get that warning too. None was searched for. In r²SCAN its ρλ differs 7.7-fold between directions, so a polycrystal's Hall coefficient can lie far from this mean.", "r²SCAN": 4.65, "PBEsol": 4.43, "LAK": 4.88, "HSE06": 4.94}, {"member": "CuS2 (Pa-3)", "note": "In HSE06 the program warned of a possible lower state, with a gap or unpaired spins, though true metals can get that warning too. None was searched for.", "r²SCAN": 2.81, "PBEsol": 2.81, "LAK": 2.8, "HSE06": 2.69}, {"member": "CuS2 (Pnnm)", "note": "In HSE06 the program warned of a possible lower state, with a gap or unpaired spins, though true metals can get that warning too. None was searched for.", "r²SCAN": 2.22, "PBEsol": 2.21, "LAK": 2.23, "HSE06": 2.2}], "agreement": {"margin": 0.05, "all methods": {"on_each_member's_sign": {"agree": 5, "disagree": 0}, "on_each_pair's_order": {"agree": 9, "disagree": 0, "too_close_to_tell": 1}}, "PBEsol against r²SCAN": {"on_each_member's_sign": {"agree": 5, "disagree": 0}, "on_each_pair's_order": {"agree": 9, "disagree": 0, "too_close_to_tell": 1}, "mean_difference": -0.524, "mean_absolute_difference_as_percent_of_the_mean_size": 11.1, "mean_absolute_difference_in_changes_between_members_as_percent_of_their_mean_size": 28.4}, "LAK against r²SCAN": {"on_each_member's_sign": {"agree": 5, "disagree": 0}, "on_each_pair's_order": {"agree": 9, "disagree": 0, "too_close_to_tell": 1}, "mean_difference": 0.14, "mean_absolute_difference_as_percent_of_the_mean_size": 3.1, "mean_absolute_difference_in_changes_between_members_as_percent_of_their_mean_size": 4.6}, "HSE06 against r²SCAN": {"on_each_member's_sign": {"agree": 5, "disagree": 0}, "on_each_pair's_order": {"agree": 9, "disagree": 0, "too_close_to_tell": 1}, "mean_difference": 0.094, "mean_absolute_difference_as_percent_of_the_mean_size": 3.2, "mean_absolute_difference_in_changes_between_members_as_percent_of_their_mean_size": 6.8}}}, {"quantity": "the transverse magnetoresistance at 295 K, in 10 T and for a path of 10 nm, in %", "methods_and_checks": ["Plane-wave PAW DFT, on perfect crystals at zero pressure, some of which may really be disordered, or stable only at another pressure or temperature. The main method is r²SCAN. Every method takes the main one's 0 K lattice. The transport is semiclassical, and the scattering isn't calculated: all states are assumed to have equal paths. It's a mean over three axes at right angles, and has no lab check."], "members": [{"member": "Cu9S5 (R-3m)", "note": "In HSE06 the program warned of a possible lower state, with a gap or unpaired spins, though true metals can get that warning too. None was searched for.", "r²SCAN": 3.5, "PBEsol": 3.5, "LAK": 3.5, "HSE06": 2.8}, {"member": "CuS (Cmcm)", "note": "In HSE06 the program warned of a possible lower state, with a gap or unpaired spins, though true metals can get that warning too. None was searched for.", "r²SCAN": 0.78, "PBEsol": 0.76, "LAK": 0.84, "HSE06": 0.79}, {"member": "CuS (P6_3/mmc)", "note": "In HSE06 the program warned of a possible lower state, with a gap or unpaired spins, though true metals can get that warning too. None was searched for.", "r²SCAN": 0.78, "PBEsol": 0.74, "LAK": 0.87, "HSE06": 0.79}, {"member": "CuS2 (Pa-3)", "note": "In HSE06 the program warned of a possible lower state, with a gap or unpaired spins, though true metals can get that warning too. None was searched for.", "r²SCAN": 0.62, "PBEsol": 0.63, "LAK": 0.6, "HSE06": 0.62}, {"member": "CuS2 (Pnnm)", "note": "In HSE06 the program warned of a possible lower state, with a gap or unpaired spins, though true metals can get that warning too. None was searched for.", "r²SCAN": 0.33, "PBEsol": 0.33, "LAK": 0.32, "HSE06": 0.32}], "agreement": {"margin": 0.01, "all methods": {"on_each_member's_sign": {"agree": 5, "disagree": 0}, "on_each_pair's_order": {"agree": 9, "disagree": 1}}, "PBEsol against r²SCAN": {"on_each_member's_sign": {"agree": 5, "disagree": 0}, "on_each_pair's_order": {"agree": 9, "disagree": 0, "too_close_to_tell": 1}, "mean_difference": -0.01, "mean_absolute_difference_as_percent_of_the_mean_size": 1.2, "mean_absolute_difference_in_changes_between_members_as_percent_of_their_mean_size": 1.8}, "LAK against r²SCAN": {"on_each_member's_sign": {"agree": 5, "disagree": 0}, "on_each_pair's_order": {"agree": 9, "disagree": 0, "too_close_to_tell": 1}, "mean_difference": 0.024, "mean_absolute_difference_as_percent_of_the_mean_size": 3.0, "mean_absolute_difference_in_changes_between_members_as_percent_of_their_mean_size": 4.5}, "HSE06 against r²SCAN": {"on_each_member's_sign": {"agree": 5, "disagree": 0}, "on_each_pair's_order": {"agree": 9, "disagree": 0, "too_close_to_tell": 1}, "mean_difference": -0.138, "mean_absolute_difference_as_percent_of_the_mean_size": 12.1, "mean_absolute_difference_in_changes_between_members_as_percent_of_their_mean_size": 22.2}}}]}